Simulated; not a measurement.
{"formula": "CaB4O7", "space_group": "Pmn2_1", "property": "point defect", "of": {"defect": "C on O's site", "site": ["O", "4b", 0.2251, 0.8629, 0.6571]}, "method": {"name": "HSE06 supercell at one k-point, with the atoms held where r²SCAN left them after a search in PBEsol, and corrected for its size", "program": "VASP 6.6.1, with our DFT code for the band gap and the permittivities, and pydefect 0.10.1 for the correction"}, "notes": ["The remaining notes are on the crystal's structure and ground state.", "A real form can lie above another if it is made at high pressure or temperature. DFT can also misrank two forms, as r²SCAN puts rutile above anatase, and hcp Co above bcc.", "The gap in r²SCAN is typically 20 to 30% too narrow, by our tests."], "caution": "Some of these results are doubtful; see the notes after them.", "values": {"host_band_gap_eV": 8.59, "stable_charges": [4, 2, 1, 0, -1, -2], "further_charges_may_be_stable": true, "transition_levels": [{"charges": "+4/+2", "above_valence_band_eV": 1.76, "below_conduction_band_eV": 6.83}, {"charges": "+2/+1", "above_valence_band_eV": 2.09, "below_conduction_band_eV": 6.5}, {"charges": "+1/0", "above_valence_band_eV": 2.11, "below_conduction_band_eV": 6.48}, {"charges": "0/-1", "above_valence_band_eV": 3.02, "below_conduction_band_eV": 5.57}, {"charges": "-1/-2", "above_valence_band_eV": 5.09, "below_conduction_band_eV": 3.49}]}, "structure": {"cell": {"a": 10.583, "b": 4.367, "c": 4.192}, "sites": [["Ca", "2a", 0, 0.1955, 0], ["B", "4b", 0.1206, 0.6731, 0.4933], ["B", "4b", 0.2493, 0.8218, 0.0164], ["O", "2a", 0, 0.7831, 0.6033], ["O", "4b", 0.1336, 0.7229, 0.1529], ["O", "4b", 0.1378, 0.3522, 0.5704], ["O", "4b", 0.2251, 0.8629, 0.6571]], "relaxed_in": "r²SCAN", "starting_structure": "a calculated one from the Materials Project"}, "ground_state": {"method": "r²SCAN", "program": "our DFT code", "energy_above_hull_meV_per_atom": 6, "magnetic_order": "none"}, "notes_on_the_results": {"notes": ["Charges from +4 to −2 were calculated, in a supercell of 120 atoms whose images lie 9.5 Å apart. There, at one mean-value k-point, away from Γ, VASP relaxed 24 defect structures with PBEsol, and then, with r²SCAN, the best at each charge that the defect held. A relaxation stops, often at its first step in the second functional, once it is predicted to gain under 4 meV more in the first or 8 meV in the second, and that gain is counted. One that runs out of steps may have up to 50 meV left. The size correction (after Kumagai and Oba) uses a static permittivity of 9.9 to 13.5 by axis. Of three sites it is on the one that is lowest at a charge of −2, by 2.37 and 2.44 eV in PBEsol. Its other charges were started only there, and on another site its levels may differ. Of the four sites that O has, only three were calculated.", "VASP then ran HSE06 on seven of the defect's structures and on the perfect cell, with the atoms held. Those are the states that were stable in r²SCAN or might become so, and the hybrid hasn't tested any other charge. The valence-band top is the perfect cell's highest level, moved by r²SCAN's step from its k-point to the true top, and the gap of 8.6 eV is HSE06's by our DFT code.", "As the Fermi level rises through the gap, the defect's charge goes from +4 to +2, then +1, then 0, then −1, then −2. (+4/+2) lies 1.76 eV above the valence-band top and 6.83 eV below the conduction-band bottom. It takes more than one electron at once (negative U), and there the charge +3 lies 0.29 eV higher. (+2/+1) lies 2.09 eV above the valence-band top and 6.50 eV below the conduction-band bottom. (+1/0) lies 2.11 eV above the valence-band top and 6.48 eV below the conduction-band bottom. (0/−1) lies 3.02 eV above the valence-band top and 5.57 eV below the conduction-band bottom. (−1/−2) lies 5.09 eV above the valence-band top and 3.49 eV below the conduction-band bottom.", "Counting from the valence-band top, the study from r²SCAN's energies, in the same gap, has (+4/+2) at 1.75 eV; (+2/+1) at 2.04 eV; (+1/0) at 2.09 eV; (0/−1) at 2.99 eV; (−1/−2) at 5.16 eV.", "At a charge of −2, it has 3 B at 1.51 Å, where O had 3 B at 1.53 Å. At a charge of −1, with one unpaired electron and 66% of the atoms' spin on one C, it has 3 B at 1.54 Å, where O had 3 B at 1.53 Å. At a charge of 0, it has 3 B at 1.57 Å, where O had 3 B at 1.53 Å. At a charge of +1, with one unpaired electron and 72% of the atoms' spin on one C, it has 1 O at 1.51 Å and 2 B at 1.52 to 1.56 Å, where O had 3 B at 1.53 Å (of which 1 B is now 2.32 Å away), and lies 0.5 Å off the site. At a charge of +2, it has 1 O at 1.32 Å and 2 B at 1.53 to 1.59 Å, where O had 3 B at 1.53 Å (of which 1 B is now 2.48 Å away), and lies 0.6 Å off the site.", "At a charge of +2, HSE06 leaves a force of 0.8 eV/Å, net of any in the perfect cell, on an atom, so that state might gain up to some tenths of an eV by relaxing.", "No charge more positive than +4 was calculated, though it may reach one, so a level may be missing. Only the nearest neighbours are listed, so longer bonds may be left out.", "The charge +1 is stable by only 0.01 eV, which is within this method's error, so it may not be stable at all. HSE06 often makes so wide a gap too narrow, by a few tenths of an eV or, in the widest, by over 2 eV, so levels may lie further from one edge or both than is given, and one just inside the true gap may be missed.", "The remaining notes are on the crystal's structure and ground state.", "The crystal lies 6 meV per atom above another structure of this formula, one from the Materials Project in space group P2_1/c."], "on_the_method": {"known_error": "Only two deep acceptors' levels were checked, which were 0.06 and 0.13 eV deeper than measured."}}, "run_times": {"this_property": ["Our DFT code, r²SCAN single point (24 atoms, 60 k-points): 12 s on 4 vCPUs (AMD EPYC).", "Our DFT code, HSE06 single point with band energies (24 atoms, 36 k-points, bands at 2 k-points): 41 s on 16 vCPUs (AMD EPYC).", "Our DFT code, r²SCAN single point with band energies (24 atoms, 147 k-points, bands at 4 k-points): 20 s on 4 vCPUs (AMD EPYC).", "Our DFT code, r²SCAN DFPT Γ-point phonons, permittivity and Born charges with their ground state (24 atoms, 60 k-points, further k-points of its own for the field's response): 46 s on 16 vCPUs (AMD EPYC).", "pydefect, finite-size charge corrections, 34 runs: 2 to 3 s each on 4 vCPUs (AMD EPYC), summing to 82 s.", "Its runs, timed or not, include those on the perfect crystal, and the semilocal search for the defect's structures."]}}